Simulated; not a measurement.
{"formula": "Zr2RhSi", "space_group": "Amm2", "property": "plasma frequency and Fermi velocity", "method": {"name": "r²SCAN", "program": "The DFT code and BoltzTraP2 26.3.1", "known_error": "In our tests on 28 metals, its plasma frequencies missed the measured ones by 13% in the median and were mostly too high, most of all in the magnets Fe and FeSn, at 1.7 and 2.6 times the measured."}, "notes": ["BoltzTraP2 interpolated the bands from 469 irreducible k-points. The sums over the Fermi surface are at 300 K, without spin–orbit coupling. The plasma frequency is Drude's, unscreened. All electrons are taken to have one mean free path λ, which isn't calculated. Correlations that make electrons heavier are left out."], "values": {"plasma_frequency_eV": 3.78, "rms_fermi_velocity_1e5_m_per_s": 3.45, "resistivity_times_mean_free_path_1e-16_ohm_m2": 12.8, "lowest_plasma_frequency_eV": 3.08, "highest_plasma_frequency_eV": 4.23, "resistivity_times_mean_free_path_along_best_axis_1e-16_ohm_m2": 10.4, "resistivity_times_mean_free_path_along_worst_axis_1e-16_ohm_m2": 17.8}, "structure": {"cell": {"a": 3.939, "b": 3.655, "c": 10.177}, "sites": [["Zr", "2a", 0, 0, 0], ["Zr", "2b", 0.5, 0, 0.2886], ["Rh", "2a", 0, 0, 0.7229], ["Si", "2b", 0.5, 0, 0.5633]], "relaxed_in": "r²SCAN", "starting_structure": "a calculated one from the Alexandria database"}, "ground_state": {"method": "r²SCAN", "program": "dft", "energy_above_hull_meV_per_atom": 82, "magnetic_order": "none"}, "notes_on_the_results": {"notes": ["The plasma frequency is 4.23 eV along a, 3.93 along b and 3.08 along c, with a root mean square of 3.78. On their own k-mesh, these sums have 0.84 states per eV and atom at the Fermi level.", "The resistivity times λ is 10.4 × 10⁻¹⁶ Ω m² along a, 12.3 along b and 17.8 along c, with a harmonic mean of 12.8."]}, "run_times": {"this_property": ["r²SCAN single point with band energies, 3 runs (4 atoms, 576 k-points): from 12 s (bands at 320 k-points) to 20 s (bands at 192 k-points) on 4 vCPUs, summing to 46 s.", "BoltzTraP2, band interpolation and Boltzmann transport, 2 runs (4 atoms, 4 bands): 4 s (192 irreducible k-points) and 4 s (469 irreducible k-points) on 4 vCPUs (AMD EPYC).", "Together these used 3.6 vCPU-minutes."]}}